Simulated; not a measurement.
{"formula": "In4Se3S", "space_group": "P6_3mc", "property": "a calculation that gave no result", "of": {"calculation": "a switching path"}, "method": {"name": "a switching path, for the crystal as relaxed in r²SCAN+rVV10", "program": "The DFT code for the ground state"}, "caution": "The crystal's structure or ground state is in some doubt; see the notes after the results.", "structure": {"cell": {"a": 3.981, "c": 33.458}, "sites": [["In", "2a", 0, 0, 0], ["In", "2a", 0, 0, 0.0834], ["In", "2b", "1/3", "2/3", 0.2467], ["In", "2b", "1/3", "2/3", 0.3299], ["Se", "2a", 0, 0, 0.2083], ["Se", "2a", 0, 0, 0.3684], ["Se", "2b", "1/3", "2/3", 0.9615], ["S", "2b", "1/3", "2/3", 0.1164]], "relaxed_in": "r²SCAN+rVV10", "starting_structure": "a calculated one, made by putting other elements into a structure from the Materials Project or the Crystallography Open Database and relaxing it with the learned potential PET-OMat"}, "ground_state": {"method": "r²SCAN+rVV10", "program": "dft", "energy_above_hull_meV_per_atom": 8, "magnetic_order": "none"}, "notes_on_the_results": {"notes": ["The polarisation would be the change from a reference, a non-polar structure halfway to the reversed crystal, and each one that DFT was given couldn't be relaxed, or changed too far as it relaxed. The search found only far references, which take a large shear, or a shift of over 1.2 Å for some atom or 0.56 Å as a root mean square. A real crystal may well not switch by so long a route. Of four far references that were found, DFT was given only the one that a learned potential, PET-OMat, chose after relaxing each itself. No value here is the potential's.", "The remaining notes are on the crystal's structure and ground state.", "At its size, the gap in r²SCAN+rVV10 is typically 20 to 40% too narrow, by our tests, and can be under half the real one."]}, "run_times": {"this_calculation": ["The learned potential PET-OMat, screening of polarisation-switching paths (16 atoms, 4 paths): 59 s on 4 vCPUs (AMD EPYC).", "r²SCAN+rVV10 relaxation, 3 runs (16 atoms): from 37 s (105 k-points, 8 steps) to 83 s (64 k-points, 25 steps) on 16 vCPUs (AMD EPYC), summing to 2.9 min.", "Together these used 51 vCPU-minutes."]}}